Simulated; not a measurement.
{"formula": "Mn2Te3", "space_group": "C2/m", "property": "plasma frequency and Fermi velocity", "method": {"name": "r²SCAN+rVV10", "program": "The DFT code and BoltzTraP2 26.3.1", "known_error": "In our tests on 28 metals, its plasma frequencies missed the measured ones by 13% in the median and were mostly too high, most of all in the magnets Fe and FeSn, at 1.7 and 2.6 times the measured."}, "notes": ["BoltzTraP2 interpolated the bands from 1810 irreducible k-points. The sums over the Fermi surface are at 300 K, without spin–orbit coupling. The plasma frequency is Drude's, unscreened. All electrons are taken to have one mean free path λ, which isn't calculated. Correlations that make electrons heavier are left out.", "These are the figures of the magnetic order that is given, and can change much with that order.", "The remaining notes are on the crystal's structure and ground state.", "r²SCAN+rVV10 can give a metal moments that are too large, or that the real one lacks, and can choose the wrong order.", "r²SCAN's large moments on Mn made several metals' volumes over 5% too large in our tests."], "structure": {"cell": {"a": 6.841, "b": 11.9, "c": 6.913, "beta": 110.25}, "sites": [["Mn", "2a", 0, 0, 0], ["Mn", "2d", 0, 0.5, 0.5], ["Mn", "4g", 0, 0.341, 0], ["Te", "4i", 0.2492, 0, 0.74], ["Te", "8j", 0.2488, 0.3358, 0.7617]], "relaxed_in": "r²SCAN+rVV10", "starting_structure": "a calculated one from the Alexandria database"}, "values": {"plasma_frequency_eV": 2.82, "rms_fermi_velocity_1e5_m_per_s": 5.22, "resistivity_times_mean_free_path_1e-16_ohm_m2": 35.2, "lowest_plasma_frequency_eV": 2.46, "highest_plasma_frequency_eV": 3.17, "resistivity_times_mean_free_path_along_best_axis_1e-16_ohm_m2": 29.4, "resistivity_times_mean_free_path_along_worst_axis_1e-16_ohm_m2": 42.6, "spin_polarisation_of_current_percent": 99}, "ground_state": {"method": "r²SCAN+rVV10", "program": "dft", "energy_above_hull_meV_per_atom": 13, "magnetic_order": "ferromagnetic"}, "notes_on_the_results": {"notes": ["The plasma frequency is 3.17 eV along [101], 2.80 along b and 2.46 at 2° from [10−1], with a root mean square of 2.82.", "The resistivity times λ is 29.4 × 10⁻¹⁶ Ω m² at 2° from [101], 36.0 along b and 42.6 along [10−1], with a harmonic mean of 35.2.", "The mean plasma frequency is 2.82 eV for the majority spin and 0.20 eV for the minority spin, which add in squares. In these sums the two spins have 0.29 and 0.00 states per eV and atom. With one relaxation time, the current's spin polarisation is 99%, in favour of the majority spin."]}, "run_times": {"this_property": ["r²SCAN+rVV10 single point with band energies, 11 runs (10 atoms, 360 k-points, spin-polarised): from 20 s (bands at 94 k-points) to 97 s (bands at 327 k-points) on 16 vCPUs, summing to 8.8 min.", "BoltzTraP2, band interpolation and Boltzmann transport, 4 runs (10 atoms, 12 bands): from 5 s (94 irreducible k-points) to 20 s (1,810 irreducible k-points) on 4 vCPUs (AMD EPYC), summing to 38 s.", "Together these used 2.4 vCPU-hours."]}}